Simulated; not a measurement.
{"formula": "Ta2Ni3Ga", "space_group": "P6_3/mmc", "property": "magnetic ground state among collinear orders", "method": {"name": "r²SCAN", "program": "dft", "known_error": "On metals of V to Ni other than oxides and halides in our tests, it told rightly whether a magnet has a net moment or is an antiferromagnet in 82 of 96, made strong magnets' net moments 14% too large on average, and gave moments to 13 of 22 that have no magnetic order. Its competing phases and elements may have used any of our builds. Put on one zero, their energies agreed within 0.13 meV per atom in nine of ten, but about one magnetic run in fifty ended in another state."}, "notes": ["The moments are spins alone, and a site's is that within a sphere whose radius is about 0.4 of its atom's shortest bond.", "The values with spin–orbit coupling rest on a further run, with no atom moved and the spins started along c. All the others leave it out.", "The polarisation is averaged over about 0.1 eV.", "Moments that are too large can reverse the polarisation's sign, as they do in iron.", "In our tests r²SCAN made most magnetic metals' net moments too large, a few by over half. A weak moment can be several times too large, and even a large one may not be real.", "The magnetic orders were compared without spin–orbit coupling, which is strong on Ta, and can change which is lowest."], "caution": "Some of these results are doubtful; see the notes after them.", "values": {"magnetic_order": "ferromagnetic", "kind_of_order_is_decided_in_this_method": true, "net_moment_μB_per_formula_unit": 2.49, "magnetisation_T": 0.37, "site_moments_μB": {"Ta": 0.46, "Ni": 0.44}, "spin_polarisation_at_fermi_level_percent": 57, "with_spin_orbit": {"sizes_of_spin_moments_μB": {"Ta": 0.45, "Ni": 0.45}, "net_spin_moment_μB_per_formula_unit": 2.5}, "without_it_on_the_same_k_points": {"sizes_of_spin_moments_μB": {"Ta": 0.46, "Ni": 0.45}, "net_spin_moment_μB_per_formula_unit": 2.53}, "list_of_orders": [{"order": "parallel spins", "energy_meV_per_magnetic_atom": 0}, {"order": "spins opposed in none of the Ni–Ta pairs at 2.78 Å and 1/3 of the Ta–Ta pairs at 2.98 Å (0.3 μB on Ta and 0.2 μB on only 1/3 of the Ni)", "energy_meV_per_magnetic_atom": 12.0}, {"order": "spins opposed in 2/3 of the Ta–Ta pairs at 2.98 Å (0.3 μB on Ta and 0.1 μB on Ni)", "energy_meV_per_magnetic_atom": 13.8}]}, "structure": {"cell": {"a": 4.866, "c": 7.732}, "sites": [["Ta", "4f", "1/3", "2/3", 0.0634], ["Ni", "6h", 0.829, 0.658, 0.25], ["Ga", "2a", 0, 0, 0]], "relaxed_in": "r²SCAN", "starting_structure": "a calculated one from the Materials Project"}, "ground_state": {"method": "r²SCAN", "program": "dft", "energy_above_hull_meV_per_atom": 32}, "notes_on_the_results": {"notes": ["By their coarse meshes of k-points, the list's energies can be several meV off.", "DFT often gives a metal weak moments that the real one lacks, so this one's may not be real.", "This is the lowest state found from 11 collinear starts. The list's distances and energies, per Ta or Ni atom, are from rougher runs with fewer k-points, on the structure relaxed from parallel spins. With the two compared states relaxed and with the full k-points, the best other state lies 11.0 meV per Ta or Ni atom higher. The list leaves out further states, from +14.4 up."]}}